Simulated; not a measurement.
{"formula": "Ba2GeN2", "space_group": "Cmce", "property": "lattice thermal conductivity", "of": {"temperature_K": 600}, "method": {"name": "the phonons' Boltzmann equation with three-phonon, four-phonon and isotope scattering but none by electrons, and wave-like tunnelling between branches, on forces from r²SCAN", "program": "The DFT code, phono3py 4.13 and FourPhonon 1.3, with our own scripts for the force constants", "known_error": "In our tests near 300 K, some in PBEsol, crystals that were too anharmonic for this method or had imaginary modes came out at 0.3 to 4 times the measured value."}, "notes": ["The crystal is taken as perfectly ordered, and any mixing of its elements on one kind of site, as in a solid solution, would usually lower the conductivity, and greatly if their masses differ widely.", "In r²SCAN the crystal has no gap, or one of under 0.1 eV. Heat that electrons carry, which is most of a good metal's, is left out, and so is their scattering of phonons. In our test, InAs, InSb and black phosphorus, whose calculated gaps are under 0.1 eV, came within 13% of their measured conductivities. Cu, TiC and θ-TaN came within 15% of the lattice's part in published calculations that have that scattering, but W was 4 times as high. Al was about 2 to 3.5 times as high as published even without it. TiN, HfN, TaC and NbC, which were checked for their high values, were 4 to 9 times as high as published lattice parts.", "An element's sites are numbered in the order in which the structure lists them.", "The supercells' electrons are smeared by 0.2 eV, which weakens any anomaly that comes from the Fermi surface.", "Wavevectors q are in the reciprocal axes of the conventional cell."], "caution": "Some of these results are doubtful; see the notes after them.", "structure": {"cell": {"a": 5.857, "b": 11.849, "c": 12.926}, "sites": [["Ba", "8f", 0, 0.0486, 0.1438], ["Ba", "8f", 0, 0.1453, 0.5628], ["Ge", "8f", 0, 0.2415, 0.3275], ["N", "8f", 0, 0.0876, 0.3596], ["N", "8f", 0, 0.164, 0.9416]], "relaxed_in": "r²SCAN", "starting_structure": "a guess, made by putting other elements into another crystal's structure, and relaxing or resizing it with learned potentials"}, "values": {"conductivity_W_per_m_K": null}, "ground_state": {"method": "r²SCAN", "program": "dft", "energy_above_hull_meV_per_atom": 38, "magnetic_order": "none"}, "notes_on_the_results": {"notes": ["The conductivity isn't settled, since in displacements as large as thermal motion's at 600 K the cubic forces are 32.1% of the harmonic ones, and we trust force constants of the lattice at rest only up to 30%. The fitted force constants give no imaginary phonon.", "Its phonons' widths are on average 10.8% of their frequencies, where we trust this perturbation theory only up to 8%. The solution itself came to 0.73 W/(m K), as a mean over directions. That and the figures below may be far off, and count as no values. In our tests, crystals that were too anharmonic mostly came out at 0.4 to 0.9 times their measured conductivities, but CuI at 4 times. The force constants were fitted to the forces in 70 randomly displaced supercells, without the long-range forces of Born charges, which need a gap.", "By direction, the solution came to 0.78 W/(m K) along a, 0.75 along b and 0.67 along c.", "The heat capacity is 1.79 MJ/(m³ K). In displacements as large as classical thermal motion's, the cubic forces are 32% of the harmonic ones. The strongest bonds set that figure, which says little of a loosely held atom. Over all the modes, most of which carry little heat, the phonons' widths are on average 10.8% of their frequencies. Four-phonon collisions make 23% of the scattering of those that carry the heat.", "Half of the heat is carried by phonons below 38 cm⁻¹, and nine tenths below 204, in a spectrum that reaches 639 and whose widest gap runs from 417 to 550. Half is carried by free paths of over 4.6 nm, in modes that hold 1.2% of the heat capacity. Half is carried by phonons that are faster than 1.8 km/s, and half by those that live longer than 2.5 ps. These medians follow whichever modes still carry the heat, so more scattering can raise them.", "By frequency, in steps of 50 cm⁻¹ from zero, the shares of the heat are 66, 14, 4, 5, 6 and 2%, with 3% above 300. By branch, counted from the lowest at each wavevector, the first 6 carry 21, 23, 10, 9, 7 and 1%, and the other 54 together 30%.", "These are the 8 modes with the largest shares of the heat on this mesh of 270 wavevectors, each with its number of equivalent wavevectors, its frequency, speed and lifetime, and their joint share: branch 2 at q = (1/9, 0, 0), ×2, 12 cm⁻¹, 2.0 km/s, 37 ps, 3.5%; branch 2 at q = (0, 1/5, 0), ×2, 11 cm⁻¹, 1.9 km/s, 40 ps, 3.0%; branch 5 at q = (1/9, 1/5, 1/3), ×8, 42 cm⁻¹, 3.0 km/s, 3.4 ps, 2.8%; branch 3 at q = (1/9, 1/5, 0), ×4, 32 cm⁻¹, 3.6 km/s, 5.1 ps, 2.8%; branch 1 at q = (0, 1/5, 1/3), ×4, 17 cm⁻¹, 1.7 km/s, 16 ps, 2.5%; branch 1 at q = (0, 0, 1/3), ×2, 13 cm⁻¹, 1.5 km/s, 29 ps, 2.4%; branch 1 at q = (1/9, 0, 0), ×2, 10 cm⁻¹, 1.6 km/s, 39 ps, 2.3%; branch 3 at q = (0, 1/5, 0), ×2, 23 cm⁻¹, 3.9 km/s, 7.0 ps, 2.1%. The modes nearest Γ also stand for the longer waves that the mesh misses, so their shares, and those of the lowest frequencies, depend on the mesh. The four-phonon rates are sampled at random, so the lifetime and share of a mode that is scattered mostly that way can be far off.", "It would be 23% higher without four-phonon scattering, the same with one isotope of each element, and 1% lower by relaxation times, which treat every collision as resisting the flow. Tunnelling between modes gives 36% of it, or 0.26 W/(m K), which is left out of the shares of the heat above. Our own correction for the longest sound waves, which phono3py's mesh samples poorly, gives 9% of the conductivity. In grains of 100 nm, whose walls scatter every phonon, it is 0.68 W/(m K), or 93% as much. That includes 0.26 W/(m K) of tunnelling, which was calculated again with the walls' scattering added to the modes' widths. Of the heat in those grains, tunnelling aside, half is carried below 42 cm⁻¹ and nine tenths below 214, and the lowest three branches carry 49%. With tunnelling, the conductivity within such a grain is 0.72 W/(m K) along a, 0.69 along b and 0.62 along c. Tunnelling isn't calculated again for the mean values without four-phonon scattering and with one isotope of each element, but is held at 0.26 W/(m K).", "By the fitted force constants, the lowest optical mode at Γ is 33 cm⁻¹, moving the atoms mostly along a, with 69% of its kinetic energy on Ba (49% on Ba2 and 20% on Ba1) and 22% on Ge; and the lowest mode of the waves that double the cell, at q = (0, 0, 1/2), is 19 cm⁻¹, moving the atoms mostly along a, with 72% of its kinetic energy on Ba (39% on Ba2 and 34% on Ba1) and 20% on Ge. Under 40 cm⁻¹ the fit can be off by tens of cm⁻¹, and can hide a weak instability. A mode can be low because its atoms are heavy, so these shares needn't show which atom is held most loosely.", "At 600 K its phonons are strongly damped. Heat then also shifts their frequencies, which is left out, and can change the value by a third or more.", "A separate calculation of its harmonic spectrum, by frozen waves, found no imaginary mode at its own wavevectors.", "The remaining notes are on the crystal's structure and ground state.", "The ground state's bands, in r²SCAN, touch or overlap only slightly, and that functional can close a real gap."]}, "run_times": {"this_property": ["Drawing of randomly displaced supercells: 1 s on 4 vCPUs (Intel Xeon).", "r²SCAN single point, 74 runs: from 21 s (60 atoms, 20 k-points) to 2.0 min (100 atoms, 24 k-points) on 16 vCPUs, summing to 66 min.", "phono3py and FourPhonon, phonon Boltzmann transport with three-phonon scattering and randomly sampled four-phonon processes, after a fit of force constants to given forces (20 atoms, 270 three-phonon q-points): 5.0 min on 16 vCPUs (AMD EPYC).", "Together these used 19 vCPU-hours."]}}